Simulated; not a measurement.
{"formula": "VW5Mo4", "space_group": "P4/mmm", "property": "electric field gradients and quadrupole couplings", "method": {"name": "r²SCAN", "program": "dft", "known_error": "In our tests on 74 crystals, 83 quadrupole couplings of various elements lay typically 10% from the measured ones, and within 25% four times in five, though small ones can be far off."}, "notes": ["The gradients are for atoms at rest. Vzz is the tensor's principal value of largest size. A coupling is the size of eQVzz/h, for the isotope's tabulated quadrupole moment Q (Stone, IAEA, INDC(NDS)-0833, 2021). A site's number counts its element's sites in the structure's order.", "Spin–orbit coupling is left out, which can move the gradients at and beside W. In our tests it moved some heavy elements' by next to nothing, and Bi's in Bi₂Se₃ by over half.", "We haven't compared a gradient at W2 with measurement, so the known error doesn't cover it."], "caution": "Some of these results are doubtful; see the notes after them.", "structure": {"cell": {"a": 3.145, "c": 15.682}, "sites": [["V", "1a", 0, 0, 0], ["W", "1d", 0.5, 0.5, 0.5], ["W", "2h", 0.5, 0.5, 0.0968], ["W", "2h", 0.5, 0.5, 0.298], ["Mo", "2g", 0, 0, 0.1969], ["Mo", "2g", 0, 0, 0.3989]], "relaxed_in": "r²SCAN", "starting_structure": "a calculated one from the Alexandria database"}, "values": {"sites": {"V": {"Vzz_1e21_V_per_m2": -0.34, "asymmetry": 0.0, "Vzz_axis": "along c", "isotope": "51V", "quadrupole_coupling_size_MHz": 0.422, "highest_NQR_line_MHz": 0.091}, "W1": {"Vzz_1e21_V_per_m2": null}, "W2": {"Vzz_1e21_V_per_m2": -2.11, "asymmetry": 0.0}, "W3": {"Vzz_1e21_V_per_m2": null}, "Mo1": {"Vzz_1e21_V_per_m2": null}, "Mo2": {"Vzz_1e21_V_per_m2": 0.35, "asymmetry": 0.0, "isotope": "95Mo", "quadrupole_coupling_size_MHz": 0.184, "highest_NQR_line_MHz": 0.055}}}, "ground_state": {"method": "r²SCAN", "program": "dft", "energy_above_hull_meV_per_atom": 14, "magnetic_order": "none"}, "notes_on_the_results": {"notes": ["In 10²¹ V/m², Vzz comes out as +0.8 (asymmetry 0.00) at W1, +0.4 (asymmetry 0.00) at W3 and −0.12 (asymmetry 0.00) at Mo1. That isn't given as a value, since it changes much with the k-points.", "At V, a coarser mesh of k-points changes the gradient by 14%.", "By Löwdin's projections, V's d orbitals hold 3.93 electrons, and dxy + dx²−y² − (dxz + dyz)/2 − dz² is −0.02, with z along the axis of Vzz. These counts move charge from anions to cations, so they compare only between sites with like neighbours, and to about 0.03 electron. A positive imbalance makes Vzz more positive, but uneven p orbitals, which aren't counted, often outweigh it.", "At W2 and Mo2, a coarser mesh of k-points may change the gradient by up to a quarter, or by 0.04 × 10²¹ V/m² where it is small."]}, "run_times": {"this_property": ["r²SCAN single point with electric field gradients (10 atoms, 2,592 k-points): 18 s on 16 vCPUs (AMD EPYC).", "r²SCAN single point with electric field gradients (10 atoms, 1,176 k-points): 28 s on 4 vCPUs (AMD EPYC).", "r²SCAN single point (10 atoms, 576 k-points): 26 s on 4 vCPUs (AMD EPYC).", "Together these used 8.4 vCPU-minutes."]}}